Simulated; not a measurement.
{"material": "amorphous Sn₆₀Mg₂₄Ge₁₆ oxide", "nominal_atomic_percent": {"Ge": 5.8, "Mg": 8.7, "O": 63.77, "Sn": 21.74}, "how_its_cells_were_made": "The learned potential PET-MAD-S 1.6 cooled 6 melts of about 101 atoms (starting temperature 2900 to 3500 K) at 64 to 77 K/ps, with its pressure corrected to DFT's, to 45% of their starting temperature, and then to 300 K in a few ps. VASP, in r²SCAN+rVV10 without spin, then relaxed each glass's atoms and volume at 0 K. Springs kept the hot anions from pairing. So fast a quench leaves more disorder than a real glass has, and the composition may really crystallise or unmix.", "cell": "Number 6 of 6. One cell's values scatter about the glass's.", "atoms_in_the_cell": {"Ge": 6, "Mg": 9, "O": 65, "Sn": 22}, "structure": {"method": "A learned potential's quench, last relaxed in r²SCAN+rVV10 by our DFT code.", "cubic_cell_side_angstrom": 10.761, "positions_angstrom": {"Ge": [[1.83, 9.7, 2.85], [6.55, 6.98, 5.52], [2.73, 3.74, 3.01], [0.63, 4.05, 8.0], [3.22, 5.72, 6.99], [3.64, 8.53, 8.79]], "Mg": [[0.93, 7.38, 6.33], [7.28, 4.25, 4.66], [6.55, 1.96, 10.37], [6.77, 9.56, 10.1], [6.55, 6.73, 8.81], [9.59, 5.62, 5.96], [9.41, 8.58, 3.88], [4.56, 10.61, 1.06], [1.07, 2.65, 10.67]], "O": [[9.26, 1.42, 6.1], [7.97, 10.49, 8.12], [8.97, 7.44, 1.95], [2.89, 2.11, 9.78], [7.21, 2.68, 3.33], [0.9, 1.08, 5.08], [7.19, 4.98, 8.39], [7.43, 5.21, 2.86], [5.04, 1.91, 0.97], [10.55, 6.9, 4.5], [8.07, 0.44, 0.16], [10.48, 4.51, 2.06], [0.08, 9.89, 3.01], [7.75, 5.8, 5.69], [9.71, 1.92, 2.64], [4.95, 6.81, 2.39], [0.74, 6.89, 1.03], [2.87, 6.96, 5.73], [5.45, 1.76, 7.75], [4.32, 9.42, 7.41], [1.45, 4.52, 9.52], [7.86, 2.22, 8.69], [10.68, 10.58, 8.45], [3.03, 8.08, 10.59], [2.67, 7.09, 8.27], [5.3, 0.29, 2.85], [9.93, 7.2, 7.18], [5.27, 0.09, 9.95], [4.84, 5.78, 7.75], [6.35, 0.13, 5.54], [8.01, 3.29, 0.36], [2.61, 10.06, 9.09], [4.73, 8.75, 4.62], [3.71, 2.57, 4.1], [6.71, 3.16, 6.15], [9.62, 5.6, 10.21], [9.35, 9.44, 5.75], [1.41, 5.33, 6.94], [2.82, 10.59, 3.95], [2.37, 10.21, 1.24], [0.54, 7.98, 9.55], [6.77, 7.92, 6.99], [5.23, 5.99, 4.94], [5.98, 8.84, 1.19], [2.43, 5.49, 3.23], [10.03, 9.37, 0.46], [5.37, 3.51, 9.67], [7.2, 7.95, 4.07], [2.15, 7.99, 3.15], [3.66, 3.94, 6.64], [8.12, 8.11, 9.44], [9.75, 4.41, 7.53], [5.25, 8.09, 9.41], [9.3, 4.05, 4.52], [6.55, 6.32, 0.24], [4.44, 4.04, 2.26], [2.2, 3.15, 1.43], [1.46, 9.29, 6.24], [3.19, 0.86, 6.66], [8.23, 10.08, 3.06], [0.13, 0.86, 0.2], [1.37, 3.43, 4.28], [1.13, 2.57, 7.23], [3.52, 5.54, 0.05], [10.31, 2.81, 9.43]], "Sn": [[8.62, 8.61, 7.48], [1.08, 9.83, 10.37], [1.78, 6.42, 10.11], [8.68, 4.13, 9.32], [3.76, 6.98, 3.94], [8.65, 3.76, 2.18], [10.27, 2.4, 4.54], [5.36, 2.29, 2.9], [7.27, 1.31, 6.82], [7.04, 6.98, 2.11], [9.34, 0.99, 9.39], [3.35, 9.81, 5.71], [0.51, 6.14, 2.84], [10.76, 10.69, 6.42], [2.48, 2.49, 5.77], [3.92, 3.5, 0.23], [3.94, 0.82, 8.62], [9.47, 0.12, 1.72], [6.42, 9.87, 3.9], [9.62, 7.46, 10.75], [4.74, 7.18, 0.44], [5.61, 3.88, 7.69]]}}, "density": {"method": "The volume that VASP's r²SCAN+rVV10 gave after the learned potential's quench.", "known_error": "It was 4% from the measured density (root mean square) in 45 oxide glasses and dense films.", "g_per_cm3": 5.74}, "thermal_conductivity": {"method": "Calculated by the harmonic theory of Allen and Feldman, in r²SCAN+rVV10 without spin, by our plane-wave PAW DFT code. That relaxed the cell's atoms again at its volume, to 0.003 eV/Å, and found its force constants by perturbation theory, at 500 eV and Γ. They were interpolated to 4×4×4 wavevectors, with the long-ranged forces of the Born charges. A mode's diffusivity sums its couplings to the others by the heat flux, and we gave that sum's delta function a Gaussian's standard deviation of 1.1 meV, which is four spacings of the lower half of the modes. The modes have Bose–Einstein statistics, and the structure is frozen at every temperature. Anharmonicity, the long free paths of sound waves, any electrons' heat and a film's interfaces are left out.", "known_error": "It usually reads low, and it failed its check on films. For about 55 bulk oxide glasses at room temperature, it gave a median 0.8 of the measured value, and 0.65 to 1.1 for eight in ten. About a quarter of those were measured as diffusivities, which we multiplied by our own heat capacities. For 19 oxide and nitride films the median was 0.8 too, but that range was 0.5 to 1.6, and it predicted the changes between one laboratory's films no better than assuming none. In–Zn and In–Ga–Zn oxides read 0.45 to 0.75, and no oxide of Hf or Zr could be checked. Other temperatures are nearly unchecked, and the cold values can be much lower still, as Si₃N₄'s was at 100 K.", "at_300_k_w_per_m_k": 0.844, "along_x_y_and_z_at_300_k_w_per_m_k": [0.854, 0.832, 0.847], "by_temperature_w_per_m_k": {"100 K": 0.439, "150 K": 0.6, "200 K": 0.712, "250 K": 0.79, "300 K": 0.844, "400 K": 0.912, "500 K": 0.949, "600 K": 0.971}}, "dielectric_response": {"method": "Perturbation theory in r²SCAN+rVV10 by our DFT code, on a shifted 2×2×2 mesh, with the ions' part from the harmonic modes at Γ. One soft mode can dominate that part in a cell.", "known_error": "These weren't themselves checked against measurements. In 356 oxide cells both constants were a median 2% above those of a method in VASP, whose static constant erred by about 25% against measured oxides. That one was 1.6 to 1.8 times too high for five of nine films with much La or Zr, and only 0.4 to 0.6 of the four highest measured constants, those of Nb₂O₅, SrTa₂O₆, LaLuO₃ and a bismuth borate.", "electronic_dielectric_constant": 3.88, "static_dielectric_constant": 14.3, "mean_born_charges_e": {"Ge": 3.55, "Mg": 2.2, "O": -1.99, "Sn": 4.02}}, "run_times": ["r²SCAN+rVV10 relaxation, perturbation theory with a field and Allen–Feldman sums in our DFT code (102 atoms): 598 s on 16 vCPUs (AMD EPYC)."]}